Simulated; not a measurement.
{"material": "amorphous Al₆₁Zr₂₂Hf₁₁Si₆ oxide", "family": "amorphous high-κ oxides", "design": {"base": "Al", "second": "Hf", "second_percent": 11, "third": "Si", "third_percent": 6, "fourth": "Zr", "fourth_percent": 22, "nitrogen": 0}, "nominal_atomic_percent": {"Al": 22.63, "Hf": 4.08, "O": 62.89, "Si": 2.23, "Zr": 8.16}, "method": "One cell of this glass, which learned potentials quenched from the melt and DFT then relaxed. One cell's values scatter about the glass's. Springs kept the hot anions from pairing. So fast a quench leaves more disorder than a real glass has, and the composition may really crystallise or unmix. VASP then calculated the cells in r²SCAN+rVV10 at one k-point, without spin. A cell counts as relaxed if no force is over 0.15 eV/Å. A learned potential proposes how the ions follow a strain or a field, and directions in which it slides are pinned. That can leave one cell's modulus a fifth too high. The moduli are Voigt's averages, an upper bound. Neighbours are counted within 1.32 times the cation's usual distance to its three nearest anions, and their means are over the cations. The mean bond length averages each kind of bond's median. The formation energy is from the elements' crystals and molecules, whose runs had their own cutoff and k-meshes, with no correction. The electrons' responses are plain r²SCAN's. The spectrum is of independent electrons on a finer mesh, with the empty bands raised by HSE06's shift. Tauc's line is fitted where α is 30,000 to 200,000 per cm, and no gap is given where it ends well below the cells' lowest transitions. The index is at 633 nm, from ε∞ in a finite field, with that spectrum's dispersion.", "check_against_measurements": {"summary": "Against measurements on dense films and bulk glasses of oxides and oxynitrides, this method's mean error, and its root-mean-square error in a change, were: density 1% low and 5% (45 cases); Young's modulus 18% low and 21% (29 cases); index 1% high and 3% (34 cases); dielectric constant κ 3% low and 37% (76 cases); Tauc gap 13% low and 23% (31 cases, and 1 with no value). Over amorphous materials of all sorts, they were 1% high and 2% for 50 bond lengths, and 1% high and 13% for 53 coordination numbers. No formation energy or thermal conductivity was compared.", "properties": {"density": {"bar": "met", "least_change_taken_as_resolved": "12%"}, "Young's modulus": {"bar": "missed, with an error in a change of 21% (23% among films), against a bar of 11% and 64% for predicting no change", "least_change_taken_as_resolved": "26%"}, "refractive index": {"bar": "missed, with an error in a change of 4.1% among films, against a bar of 3.5% and 19% for predicting no change", "least_change_taken_as_resolved": "7%"}, "dielectric constant κ": {"bar": "missed, with an error in a change of 37% (45% among films), against a bar of 15% and 90% for predicting no change", "least_change_taken_as_resolved": "57%"}, "Tauc gap": {"bar": "missed, with an error in a change of 23%, against a bar of 9% and 39% for predicting no change", "least_change_taken_as_resolved": "26%"}, "mean bond length": {"bar": "missed, with an error in a change of 2.7% among films, against a bar of 2% and 22% for predicting no change", "least_change_taken_as_resolved": "4%"}, "mean coordination number": {"bar": "missed, with an error in a change of 13% (15% among films), against a bar of 10% and 69% for predicting no change", "least_change_taken_as_resolved": "17%"}}}, "atoms_in_the_cell": {"Al": 22, "Hf": 4, "O": 61, "Si": 2, "Zr": 8}, "density_g_per_cm3": 4.822, "youngs_modulus_gpa": 183.806, "mean_coordination": 5.5, "mean_bond_length_angstrom": 1.957, "formation_energy_ev_per_atom": -3.383, "bulk_modulus_gpa": 152.111, "shear_modulus_gpa": 70.77, "failures": [], "structure_from_the_learned_potential": {"cubic_cell_side_angstrom": 10.196, "positions_angstrom": {"Al": [[7.63, 2.042, 0.554], [0.185, 9.482, 9.866], [8.776, 8.719, 2.603], [9.978, 9.314, 6.666], [1.197, 4.261, 2.413], [9.305, 4.806, 0.442], [3.442, 9.283, 0.326], [1.185, 4.719, 8.402], [0.321, 4.212, 5.134], [2.658, 7.577, 8.407], [6.392, 9.587, 0.691], [5.244, 8.576, 8.086], [5.011, 9.618, 3.618], [4.901, 4.792, 4.629], [5.481, 5.884, 7.623], [8.244, 3.178, 3.168], [1.953, 9.136, 4.291], [3.776, 0.481, 7.295], [6.58, 4.469, 0.488], [3.857, 7.432, 5.688], [3.566, 6.945, 2.751], [0.81, 6.733, 6.023]], "Hf": [[4.519, 3.117, 7.847], [7.458, 0.422, 7.861], [0.268, 1.07, 2.335], [2.084, 2.286, 10.138]], "O": [[8.88, 10.195, 3.522], [1.032, 0.391, 7.115], [8.465, 10.168, 6.043], [5.592, 4.583, 9.053], [6.433, 9.832, 4.575], [3.644, 8.972, 4.866], [3.485, 9.03, 7.744], [0.767, 2.546, 5.759], [5.349, 7.385, 6.6], [7.492, 8.43, 1.42], [5.055, 9.187, 9.85], [3.542, 1.548, 8.713], [9.863, 7.727, 10.047], [7.013, 8.495, 8.413], [3.155, 0.686, 0.956], [5.679, 0.258, 2.022], [5.327, 5.53, 1.358], [10.158, 5.789, 1.735], [3.388, 7.584, 0.987], [9.402, 7.382, 6.848], [1.83, 6.247, 9.395], [3.854, 6.208, 4.388], [9.595, 5.152, 8.811], [5.17, 7.878, 2.875], [6.514, 5.54, 4.282], [3.671, 1.953, 6.261], [8.212, 7.436, 3.659], [2.042, 7.911, 3.036], [9.027, 1.964, 7.57], [0.729, 3.825, 0.558], [5.553, 0.062, 7.332], [7.691, 5.988, 0.195], [8.674, 1.949, 1.901], [1.374, 0.556, 3.973], [7.406, 0.54, 9.934], [8.683, 4.248, 5.867], [4.356, 6.825, 8.759], [1.029, 2.825, 8.373], [1.914, 4.172, 4.177], [1.85, 2.434, 2.284], [3.63, 3.387, 0.69], [0.784, 8.506, 5.428], [7.566, 2.089, 4.393], [2.529, 5.55, 1.902], [4.425, 3.374, 3.698], [3.928, 0.891, 3.636], [6.54, 2.426, 7.79], [10.079, 5.974, 4.696], [8.119, 3.505, 9.906], [9.927, 3.516, 3.456], [0.5, 0.95, 0.258], [0.944, 5.046, 6.696], [7.291, 5.803, 7.408], [0.082, 9.175, 1.729], [7.689, 4.519, 2.124], [6.11, 2.755, 1.004], [1.886, 8.84, 9.671], [2.998, 4.242, 8.61], [9.336, 9.491, 8.39], [4.91, 4.606, 6.436], [2.444, 7.038, 6.714]], "Si": [[7.756, 0.502, 4.608], [0.443, 1.885, 7.192]], "Zr": [[1.215, 7.231, 1.179], [3.686, 5.391, 0.083], [8.488, 7.183, 8.763], [8.184, 6.199, 5.369], [4.476, 2.02, 2.026], [8.057, 3.82, 7.76], [6.799, 6.588, 2.359], [2.604, 2.282, 4.496]]}}, "structure_relaxed_by_dft": {"cubic_cell_side_angstrom": 10.186, "positions_angstrom": {"Al": [[7.612, 2.04, 0.55], [0.181, 9.469, 9.872], [8.782, 8.716, 2.611], [9.964, 9.292, 6.664], [1.195, 4.265, 2.408], [9.308, 4.795, 0.439], [3.437, 9.274, 0.316], [1.193, 4.714, 8.382], [0.313, 4.206, 5.122], [2.649, 7.564, 8.393], [6.392, 9.575, 0.693], [5.241, 8.57, 8.075], [4.997, 9.613, 3.609], [4.897, 4.785, 4.627], [5.475, 5.873, 7.616], [8.226, 3.168, 3.173], [1.948, 9.137, 4.287], [3.766, 0.475, 7.273], [6.576, 4.472, 0.493], [3.856, 7.426, 5.678], [3.568, 6.935, 2.739], [0.808, 6.725, 6.001]], "Hf": [[4.526, 3.104, 7.851], [7.447, 0.429, 7.858], [0.263, 1.099, 2.338], [2.083, 2.282, 10.125]], "O": [[8.884, 0.005, 3.526], [1.033, 0.378, 7.105], [8.454, 10.15, 6.044], [5.581, 4.589, 9.052], [6.427, 9.806, 4.561], [3.637, 8.97, 4.871], [3.483, 9.019, 7.745], [0.767, 2.542, 5.748], [5.347, 7.373, 6.59], [7.499, 8.425, 1.423], [5.054, 9.17, 9.844], [3.532, 1.538, 8.699], [9.856, 7.708, 10.049], [7.007, 8.487, 8.401], [3.147, 0.681, 0.95], [5.681, 0.264, 2.02], [5.319, 5.54, 1.357], [10.155, 5.767, 1.745], [3.379, 7.575, 0.974], [9.409, 7.375, 6.853], [1.822, 6.239, 9.374], [3.858, 6.205, 4.379], [9.586, 5.138, 8.799], [5.157, 7.882, 2.862], [6.502, 5.545, 4.282], [3.665, 1.954, 6.253], [8.209, 7.436, 3.663], [2.05, 7.911, 3.035], [9.021, 1.964, 7.564], [0.725, 3.812, 0.556], [5.544, 0.068, 7.321], [7.687, 5.98, 0.201], [8.642, 1.941, 1.904], [1.371, 0.563, 3.967], [7.401, 0.535, 9.928], [8.669, 4.244, 5.85], [4.351, 6.816, 8.742], [1.037, 2.82, 8.36], [1.906, 4.184, 4.17], [1.865, 2.44, 2.278], [3.631, 3.383, 0.679], [0.773, 8.498, 5.41], [7.552, 2.085, 4.403], [2.527, 5.544, 1.898], [4.422, 3.377, 3.689], [3.92, 0.888, 3.628], [6.546, 2.424, 7.821], [10.06, 5.966, 4.675], [8.112, 3.505, 9.905], [9.921, 3.473, 3.443], [0.495, 0.95, 0.265], [0.931, 5.043, 6.681], [7.284, 5.796, 7.408], [0.087, 9.17, 1.727], [7.67, 4.514, 2.14], [6.097, 2.764, 0.996], [1.88, 8.826, 9.657], [2.997, 4.234, 8.595], [9.326, 9.477, 8.391], [4.905, 4.591, 6.432], [2.438, 7.032, 6.697]], "Si": [[7.746, 0.493, 4.609], [0.448, 1.876, 7.181]], "Zr": [[1.215, 7.224, 1.187], [3.682, 5.386, 0.08], [8.481, 7.179, 8.763], [8.165, 6.197, 5.365], [4.47, 2.02, 2.024], [8.064, 3.823, 7.756], [6.793, 6.589, 2.357], [2.601, 2.29, 4.488]]}}, "run_times": ["melt and quench on the learned potential PET-MAD-S 1.6 (with VASP's single points, to correct its pressure), 6 runs (97 to 100 atoms): 5,903 to 8,176 s each on 4 vCPUs (AMD EPYC).", "r²SCAN+rVV10 relaxation in VASP, 6 runs (97 to 100 atoms): 294 to 685 s each on 16 vCPUs (AMD EPYC, Intel Xeon).", "r²SCAN response to a field in VASP, 4 runs (97 to 100 atoms): 847 to 1,303 s each on 16 vCPUs (AMD EPYC, Intel Xeon).", "r²SCAN+rVV10 force constants in VASP, 4 runs (97 to 100 atoms): 555 to 756 s each on 16 vCPUs (AMD EPYC, Intel Xeon).", "r²SCAN+rVV10 elastic constants in VASP, 6 runs (97 to 100 atoms): 596 to 1,908 s each on 16 vCPUs (AMD EPYC, Intel Xeon).", "HSE06 levels in VASP, 4 runs (97 to 100 atoms): 166 to 215 s each on 16 vCPUs (AMD EPYC, Intel Xeon).", "r²SCAN optical spectrum in VASP, 4 runs (97 to 100 atoms): 426 to 908 s each on 16 vCPUs (AMD EPYC, Intel Xeon)."]}